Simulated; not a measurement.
{"formula": "Sc2Au4ZnGa", "space_group": "R-3m", "property": "relaxed structure and formation energy", "method": {"name": "r²SCAN", "program": "our DFT code", "known_error": "On alloys and other crystals with few anions or none in our tests, it missed measured formation enthalpies by 0.05 eV per atom and volumes by 1.5% on average. Its competing phases and elements may have used any of our builds. Put on one zero, their energies agreed within 0.13 meV per atom in nine of ten, but about one magnetic run in fifty ended in another state."}, "notes": ["A learned potential took the relaxation's first steps, and DFT finished it. No distortion of lower symmetry was looked for, except any that an order of spins or orbitals brings, so the crystal may be unstable against one.", "The values with spin–orbit coupling rest on a further run, with no atom moved. All the others leave it out. In our tests on six compounds, our DFT code and VASP differed by 0.01 eV per atom on average in the coupling's effect on the formation energy.", "The hull is built from a list of measured and predicted phases of these elements, in the same method. Most of those were relaxed by a learned potential and then loosely by DFT, which in a few left the potential's cell as it was.", "In our tests the cohesive energies of 22 transition metals missed by 0.4 eV per atom on average, and a compound carries its elements' errors in proportion.", "The states at the Fermi level are averaged over about 0.1 eV.", "A label such as Au1 counts that element's sites, in the structure's order.", "The formation energy is relative to hcp Sc (ferromagnetic in r²SCAN, unlike the real metal; the moments lower that metal by about 40 meV per Sc atom), fcc Au, hcp Zn and α-Ga.", "Our list of phases has no other structure of this formula, so none was compared."], "structure": {"cell": {"a": 4.629, "c": 22.711}, "sites": [["Sc", "6c", 0, 0, 0.2491], ["Au", "6c", 0, 0, 0.123], ["Au", "6c", 0, 0, 0.3731], ["Zn", "3a", 0, 0, 0], ["Ga", "3b", 0, 0, 0.5]], "relaxed_in": "r²SCAN", "before_relaxation": {"source": "a calculated one from the Alexandria database", "space_group": "R-3m", "cell": {"a": 4.677, "c": 22.842}, "sites": [["Sc", "6c", 0, 0, 0.2495], ["Au", "6c", 0, 0, 0.1235], ["Au", "6c", 0, 0, 0.3738], ["Zn", "3a", 0, 0, 0], ["Ga", "3b", 0, 0, 0.5]]}}, "values": {"formation_energy_eV_per_atom": -0.637, "energy_above_hull_meV_per_atom": 52, "cohesive_energy_eV_per_atom": 3.89, "band_gap_eV": 0.0, "states_at_fermi_level_per_eV_per_atom": 0.43, "unenhanced_sommerfeld_coefficient_mJ_per_K2_per_mol_of_atoms": 1.02, "density_g_per_cm3": 11.97, "volume_Å3_per_atom": 17.56, "magnetic_order": "none", "formation_energy_with_spin_orbit_eV_per_atom": -0.654, "band_gap_with_spin_orbit_eV": 0.0, "states_at_fermi_level_with_spin_orbit_per_eV_per_atom": 0.42, "dimensions_of_bonding": 3, "is_polar": false, "nearest_neighbours_Å": {"Au–Zn": 2.79, "Sc–Au": 2.81, "Au–Ga": 2.85}, "neighbours": {"Sc": "8 Au at 2.81 to 2.87 Å, 3 Ga at 3.26 Å and 3 Zn at 3.29 Å", "Au1": "1 Zn at 2.79 Å, 4 Sc (3 at 2.81 and 1 at 2.87 Å), 3 Ga at 2.85 Å and 6 Au (3 at 3.27 and 3 at 3.33 Å)", "Au2": "4 Sc (1 at 2.82 and 3 at 2.86 Å), 3 Zn at 2.82 Å, 1 Ga at 2.88 Å and 6 Au (3 at 3.23 and 3 at 3.27 Å)", "Zn": "8 Au (2 at 2.79 and 6 at 2.82 Å) and 6 Sc at 3.29 Å", "Ga": "8 Au (6 at 2.85 and 2 at 2.88 Å) and 6 Sc at 3.26 Å"}, "lowest_mixture_of_other_formulas": [{"formula": "ScAu2", "space_group": "I4/mmm", "share_of_atoms": 0.542, "formation_energy_eV_per_atom": -0.874, "structure_is_from": "the Materials Project"}, {"formula": "ScAuGa", "space_group": "Imm2", "share_of_atoms": 0.208, "formation_energy_eV_per_atom": -0.805, "structure_is_by_analogy": true}, {"formula": "AuZn3", "space_group": "Pm-3n", "share_of_atoms": 0.167, "formation_energy_eV_per_atom": -0.18, "structure_is_from": "the Materials Project"}, {"formula": "AuGa2", "space_group": "Fm-3m", "share_of_atoms": 0.083, "formation_energy_eV_per_atom": -0.225, "structure_is_from": "the Materials Project"}], "energy_above_that_mixture_meV_per_atom": 52}, "notes_on_the_results": {"notes": ["No lower state came from starting with parallel or opposed spins."]}, "run_times": {"relaxation_and_ground_state": ["The learned potential PET-MAD, first guess at the structure, which DFT may not use (8 atoms): 12 s on 4 vCPUs (Intel Xeon).", "Our DFT code, r²SCAN single point, 9 runs: from 8 s (8 atoms, 256 k-points, light settings) to 28 s (16 atoms, 128 k-points, spin-polarised, light settings) on 4 vCPUs, summing to 2.7 min.", "Our DFT code, r²SCAN single point, 2 runs (16 atoms, 128 k-points, spin-polarised, light settings): 12 to 13 s each on 16 vCPUs (AMD EPYC).", "Our DFT code, r²SCAN relaxation (8 atoms, 256 k-points, 6 steps): 18 s on 4 vCPUs (Intel Xeon).", "Our DFT code, r²SCAN single point with band energies (8 atoms, 392 k-points, bands at 154 k-points): 34 s on 4 vCPUs (Intel Xeon).", "Our DFT code, r²SCAN single point with density of states (8 atoms, 196 k-points, 1,568-point k-mesh for the density of states): 21 s on 4 vCPUs (AMD EPYC).", "Our DFT code, r²SCAN+SOC single point with density of states (8 atoms, 196 k-points, 1,568-point k-mesh for the density of states): 21 s on 16 vCPUs (Intel Xeon).", "Together these used 29 vCPU-minutes."]}}